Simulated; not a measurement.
{"material": "amorphous Hf₅₀Ti₅₀ oxide", "family": "amorphous high-κ oxides", "design": {"base": "Hf", "second": "Ti", "second_percent": 50, "third": null, "third_percent": 0, "fourth": null, "fourth_percent": 0, "nitrogen": 0}, "nominal_atomic_percent": {"Hf": 16.67, "O": 66.67, "Ti": 16.67}, "method": "One cell of this glass, which learned potentials quenched from the melt and DFT then relaxed. One cell's values scatter about the glass's. Springs kept the hot anions from pairing. So fast a quench leaves more disorder than a real glass has, and the composition may really crystallise or unmix. VASP then calculated the cells in r²SCAN+rVV10 at one k-point, without spin. A cell counts as relaxed if no force is over 0.15 eV/Å. A learned potential proposes how the ions follow a strain or a field, and directions in which it slides are pinned. That can leave one cell's modulus a fifth too high. The moduli are Voigt's averages, an upper bound. Neighbours are counted within 1.32 times the cation's usual distance to its three nearest anions, and their means are over the cations. The mean bond length averages each kind of bond's median. The formation energy is from the elements' crystals and molecules, whose runs had their own cutoff and k-meshes, with no correction. The electrons' responses are plain r²SCAN's. The spectrum is of independent electrons on a finer mesh, with the empty bands raised by HSE06's shift. Tauc's line is fitted where α is 30,000 to 200,000 per cm, and no gap is given where it ends well below the cells' lowest transitions. The index is at 633 nm, from ε∞ in a finite field, with that spectrum's dispersion.", "check_against_measurements": {"summary": "Against measurements on dense films and bulk glasses of oxides and oxynitrides, this method's mean error, and its root-mean-square error in a change, were: density 1% low and 5% (45 cases); Young's modulus 18% low and 21% (29 cases); index 1% high and 3% (34 cases); dielectric constant κ 3% low and 37% (76 cases); Tauc gap 13% low and 23% (31 cases, and 1 with no value). Over amorphous materials of all sorts, they were 1% high and 2% for 50 bond lengths, and 1% high and 13% for 53 coordination numbers. No formation energy or thermal conductivity was compared.", "properties": {"density": {"bar": "met", "least_change_taken_as_resolved": "12%"}, "Young's modulus": {"bar": "missed, with an error in a change of 21% (23% among films), against a bar of 11% and 64% for predicting no change", "least_change_taken_as_resolved": "26%"}, "refractive index": {"bar": "missed, with an error in a change of 4.1% among films, against a bar of 3.5% and 19% for predicting no change", "least_change_taken_as_resolved": "7%"}, "dielectric constant κ": {"bar": "missed, with an error in a change of 37% (45% among films), against a bar of 15% and 90% for predicting no change", "least_change_taken_as_resolved": "57%"}, "Tauc gap": {"bar": "missed, with an error in a change of 23%, against a bar of 9% and 39% for predicting no change", "least_change_taken_as_resolved": "26%"}, "mean bond length": {"bar": "missed, with an error in a change of 2.7% among films, against a bar of 2% and 22% for predicting no change", "least_change_taken_as_resolved": "4%"}, "mean coordination number": {"bar": "missed, with an error in a change of 13% (15% among films), against a bar of 10% and 69% for predicting no change", "least_change_taken_as_resolved": "17%"}}}, "atoms_in_the_cell": {"Hf": 17, "O": 68, "Ti": 17}, "density_g_per_cm3": 6.614, "youngs_modulus_gpa": 119.495, "mean_coordination": 5.971, "mean_bond_length_angstrom": 2.025, "formation_energy_ev_per_atom": -3.521, "static_dielectric_constant": 21.664, "refractive_index": 2.203, "tauc_gap_ev": 4.356, "bulk_modulus_gpa": 86.146, "shear_modulus_gpa": 47.089, "electronic_dielectric_constant": 4.643, "hse06_gap_between_levels_at_gamma_ev": 4.388, "failures": [], "structure_from_the_learned_potential": {"cubic_cell_side_angstrom": 10.798, "positions_angstrom": {"Hf": [[1.36, 6.875, 8.81], [9.203, 4.318, 1.447], [3.199, 0.79, 1.137], [2.916, 0.498, 6.08], [4.485, 5.69, 3.232], [3.57, 8.901, 3.373], [4.746, 3.281, 5.691], [0.608, 9.745, 2.358], [7.341, 3.738, 7.813], [8.537, 8.087, 1.438], [5.659, 6.556, 7.907], [2.455, 6.377, 5.799], [7.538, 6.556, 4.974], [4.418, 7.941, 0.067], [8.932, 1.093, 2.187], [9.058, 6.23, 9.603], [1.34, 6.514, 1.311]], "O": [[6.324, 3.678, 9.64], [8.45, 6.133, 0.827], [2.685, 9.5, 5.193], [3.784, 7.209, 4.476], [5.343, 8.46, 8.944], [6.273, 5.243, 4.032], [6.329, 2.592, 4.29], [5.397, 9.688, 3.568], [3.625, 7.258, 7.477], [0.228, 6.329, 10.431], [4.625, 10.409, 7.05], [7.408, 0.198, 3.132], [1.682, 2.629, 3.995], [0.385, 4.597, 1.895], [3.376, 4.017, 9.707], [5.016, 1.106, 2.439], [9.741, 2.282, 0.721], [10.727, 0.731, 3.116], [7.881, 4.465, 5.863], [1.217, 7.773, 6.843], [8.218, 7.685, 3.408], [9.343, 3.408, 7.85], [4.432, 9.903, 0.935], [6.26, 2.211, 7.008], [2.761, 5.346, 2.157], [2.076, 10.229, 7.659], [9.96, 9.507, 7.074], [8.821, 8.234, 9.975], [1.852, 5.253, 7.496], [4.951, 2.459, 0.521], [6.662, 8.694, 1.04], [8.94, 5.079, 3.424], [4.548, 7.378, 2.029], [5.42, 4.725, 1.522], [9.408, 6.851, 5.598], [7.624, 3.113, 2.123], [4.374, 1.309, 5.025], [0.475, 8.763, 9.258], [0.775, 2.993, 8.76], [3.038, 9.127, 9.68], [3.566, 4.828, 5.214], [2.072, 8.245, 2.135], [7.508, 5.786, 8.402], [2.52, 10.668, 2.822], [4.122, 3.509, 3.295], [9.477, 9.961, 1.54], [2.24, 2.543, 1.278], [0.137, 3.541, 5.777], [0.842, 0.643, 5.762], [10.364, 5.966, 8.08], [1.409, 10.5, 0.59], [2.692, 1.147, 9.778], [9.253, 4.243, 10.189], [5.481, 0.761, 9.207], [10.391, 0.44, 9.322], [9.161, 2.31, 4.051], [8.006, 1.976, 9.193], [5.22, 6.19, 10.007], [6.905, 10.763, 5.775], [2.659, 6.837, 10.536], [6.406, 7.398, 6.302], [7.73, 10.27, 8.33], [0.117, 8.948, 4.364], [7.213, 0.668, 0.719], [1.039, 6.288, 4.363], [3.26, 2.418, 7.068], [10.507, 7.603, 2.096], [5.453, 4.665, 7.137]], "Ti": [[10.265, 7.162, 4.095], [6.127, 10.273, 1.757], [2.613, 2.683, 8.825], [5.57, 2.913, 2.36], [0.673, 9.372, 6.141], [9.364, 9.695, 8.799], [7.956, 3.722, 4.204], [6.358, 0.365, 7.496], [3.844, 9.047, 8.05], [1.981, 3.682, 2.542], [6.407, 1.764, 10.245], [0.185, 1.968, 4.678], [0.165, 4.25, 7.383], [9.729, 2.447, 9.585], [4.957, 4.434, 10.571], [1.364, 10.324, 9.54], [6.023, 0.527, 4.365]]}}, "structure_relaxed_by_dft": {"cubic_cell_side_angstrom": 10.741, "positions_angstrom": {"Hf": [[1.38, 6.814, 8.753], [9.167, 4.292, 1.425], [3.18, 0.803, 1.126], [2.869, 0.495, 6.012], [4.471, 5.662, 3.242], [3.576, 8.873, 3.314], [4.7, 3.249, 5.642], [0.603, 9.677, 2.346], [7.294, 3.721, 7.774], [8.48, 8.048, 1.402], [5.612, 6.518, 7.874], [2.451, 6.387, 5.75], [7.475, 6.594, 4.949], [4.433, 7.933, 0.077], [8.902, 1.097, 2.156], [9.017, 6.179, 9.544], [1.352, 6.456, 1.294]], "O": [[6.253, 3.663, 9.589], [8.408, 6.092, 0.819], [2.627, 9.432, 5.145], [3.801, 7.203, 4.468], [5.337, 8.428, 8.892], [6.277, 5.225, 4.012], [6.341, 2.571, 4.286], [5.417, 9.627, 3.593], [3.573, 7.216, 7.479], [0.248, 6.211, 10.36], [4.598, 10.374, 6.993], [7.396, 0.209, 3.131], [1.732, 2.55, 4.048], [0.396, 4.556, 1.918], [3.31, 4.031, 9.666], [5.008, 1.095, 2.43], [9.72, 2.27, 0.697], [10.67, 0.708, 3.122], [7.867, 4.477, 5.841], [1.186, 7.721, 6.795], [8.123, 7.687, 3.372], [9.294, 3.342, 7.774], [4.37, 9.814, 1.061], [6.196, 2.203, 6.972], [2.78, 5.286, 2.135], [2.071, 10.18, 7.612], [9.859, 9.409, 7.032], [8.789, 8.174, 9.933], [1.849, 5.202, 7.428], [4.882, 2.435, 0.525], [6.6, 8.667, 0.983], [8.934, 5.121, 3.403], [4.543, 7.327, 2.029], [5.389, 4.677, 1.535], [9.359, 6.796, 5.55], [7.579, 3.122, 2.082], [4.368, 1.272, 4.984], [0.51, 8.694, 9.225], [0.746, 3.001, 8.713], [3.078, 9.161, 9.668], [3.533, 4.825, 5.17], [2.064, 8.184, 2.129], [7.458, 5.756, 8.348], [2.5, 10.631, 2.827], [4.146, 3.474, 3.349], [9.43, 9.908, 1.511], [2.214, 2.535, 1.336], [0.098, 3.552, 5.694], [0.778, 0.617, 5.764], [10.301, 5.945, 8.003], [1.402, 10.461, 0.591], [2.665, 1.178, 9.725], [9.141, 4.193, 10.11], [5.417, 0.737, 9.185], [10.336, 0.433, 9.251], [9.14, 2.358, 3.948], [7.925, 1.946, 9.109], [5.203, 6.159, 9.969], [6.941, 10.707, 5.789], [2.663, 6.834, 10.478], [6.341, 7.416, 6.288], [7.679, 10.199, 8.344], [0.086, 8.852, 4.31], [7.177, 0.679, 0.726], [1.057, 6.222, 4.283], [3.217, 2.406, 7.002], [10.442, 7.541, 2.044], [5.414, 4.647, 7.07]], "Ti": [[10.195, 7.022, 4.019], [6.112, 10.23, 1.789], [2.575, 2.698, 8.754], [5.574, 2.893, 2.363], [0.625, 9.299, 6.061], [9.317, 9.621, 8.754], [7.928, 3.765, 4.193], [6.332, 0.367, 7.487], [3.837, 9.03, 8.013], [1.968, 3.665, 2.606], [6.352, 1.761, 10.202], [0.172, 1.939, 4.649], [0.145, 4.251, 7.301], [9.672, 2.407, 9.496], [4.896, 4.42, 10.528], [1.38, 10.27, 9.485], [6.029, 0.515, 4.389]]}}, "run_times": ["melt and quench on the learned potential PET-MAD-S 1.6, 6 runs (102 atoms): 5,687 to 14,822 s each on 4 vCPUs (Intel Xeon).", "r²SCAN+rVV10 relaxation in VASP, 6 runs (102 atoms): 399 to 1,999 s each on 16 vCPUs (AMD EPYC, Intel Xeon).", "r²SCAN response to a field in VASP, 4 runs (102 atoms): 1,159 to 2,016 s each on 16 vCPUs (AMD EPYC, Intel Xeon).", "r²SCAN+rVV10 force constants in VASP, 4 runs (102 atoms): 757 to 1,000 s each on 16 vCPUs (AMD EPYC, Intel Xeon).", "r²SCAN+rVV10 elastic constants in VASP, 6 runs (102 atoms): 985 to 2,666 s each on 16 vCPUs (AMD EPYC, Intel Xeon).", "HSE06 levels in VASP, 4 runs (102 atoms): 201 to 255 s each on 16 vCPUs (AMD EPYC, Intel Xeon).", "r²SCAN optical spectrum in VASP, 4 runs (102 atoms): 689 to 934 s each on 16 vCPUs (AMD EPYC, Intel Xeon)."]}